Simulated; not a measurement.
{"formula": "KNaTl2Cl8", "space_group": "I-4", "property": "spin–orbit splittings at the band edges", "method": {"name": "r²SCAN with spin–orbit coupling", "program": "dft", "known_error": "In our tests on 11 semiconductors with no atom heavier than tellurium, r²SCAN's split-off energies were typically 5% under the measured ones (in Carrier and Wei, arXiv:cond-mat/0403409), while its gaps are usually too narrow, and its spin splittings have had only one test against measurement (Sakano et al., arXiv:1205.3005)."}, "notes": ["The bands, and so the gap, were made self-consistent with spin–orbit coupling, with no atom moved.", "The remaining notes are on the crystal's structure and ground state.", "The gap of a halide in r²SCAN+rVV10 is typically 25 to 35% too narrow, by our tests."], "structure": {"cell": {"a": 6.716, "c": 14.712}, "sites": [["K", "2a", 0, 0, 0], ["Na", "2c", 0, 0.5, 0.25], ["Tl", "2b", 0, 0, 0.5], ["Tl", "2d", 0, 0.5, 0.75], ["Cl", "8g", 0.1734, 0.2526, 0.4081], ["Cl", "8g", 0.1854, 0.7583, 0.834]], "relaxed_in": "r²SCAN+rVV10", "starting_structure": "a calculated one from the Alexandria database"}, "values": {"r²SCAN_gap_without_the_coupling_eV": 2.58, "r²SCAN_gap_with_the_coupling_eV": 2.57, "valence_top_at": "Γ", "conduction_bottom_at": "Γ", "valence_spin_splitting_meV": 0, "valence_spin_splitting_coefficient_α_eV_Å": "under 0.05", "conduction_spin_splitting_meV": 0, "conduction_spin_splitting_coefficient_α_eV_Å": "under 0.05"}, "ground_state": {"method": "r²SCAN+rVV10", "program": "dft", "energy_above_hull_meV_per_atom": 12, "magnetic_order": "none"}, "notes_on_the_results": {"notes": ["Without the coupling, neither edge is a threefold level that lies clear of the other bands, so no split-off energy is given.", "Spins at the valence edge: the band's two branches lie within 1 meV of each other. Near Γ they have no splitting that is linear in k, or one with a coefficient under 0.05 eV Å.", "Spins at the conduction edge: the band's two branches lie within 1 meV of each other. Near Γ they have no splitting that is linear in k, or one with a coefficient under 0.05 eV Å."]}, "run_times": {"this_property": ["r²SCAN single point, 2 runs (12 atoms): 10 s (32 k-points) and 23 s (128 k-points) on 4 vCPUs (Intel Xeon).", "r²SCAN single point with band energies, 2 runs (12 atoms, 32 k-points): 10 s (bands at 34 k-points) and 12 s (bands at 4 k-points) on 4 vCPUs.", "r²SCAN+SOC single point with band energies (12 atoms, 32 k-points, with a search for the band edges over many further k-points): 21 s on 16 vCPUs (AMD EPYC).", "Together these used 9.3 vCPU-minutes."]}}